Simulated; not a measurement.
{"material": "amorphous SiO₂/largely crystalline HfO₂ with an oxide layer of 75% V and 25% La", "family": "dipole layers between amorphous silica and largely crystalline hafnia", "design": {"dopant": "La", "codopant": "V", "share": 75}, "added_cations_1e14_per_cm2": {"La": 1.81, "V": 5.44}, "method": "Learned potentials made this structure. NEP89 quenched the two films, and PET-MAD relaxed them, and then, with every mass set to 25 u, melted the middle of the stack at 5000 K, held it at 3200 K for 4.5 ps, cooled it to 1400 K in 9 ps and then to 100 K, and relaxed it. r²SCAN at 500 eV (PAW, Γ point, dipole correction) then relaxed it for up to 12 steps, towards 0.12 eV/Å. Atoms tagged 0 stayed where the potentials put them, and those tagged 2 moved as one body. The undoped stacks' and crystalline oxides' values were calculated beforehand in the DFT code, with the same PAW files. A threshold shift is the vacuum step of a blank, which is the same stack with a layer of HfO₂, less this stack's.", "check_against_measurements": "This method missed its check: for six elements, differences between mean shifts were 0.32 V off, where 0.25 was allowed and predicting no change gives 0.44. That supports a large change's direction, and not its size. The other quantities are unchecked. No measured shift was compared for V.", "limits": "There is no silicon channel, gate metal or fixed charge, and the layer was put at the interface by hand. The potentials have no explicit long-range electrostatics. PET-MAD's energies favour large dipoles more than r²SCAN's do, so it probably exaggerates differences between layers. The slab's free faces can set its gap. The melt's height is fixed by an assumed volume for each oxide, which the added thickness mostly repeats.", "note": "This is one small glass. Its step scatters from glass to glass by 0.6 to 1.2 V, depending on the layer, so only the mean of many is a prediction. A state's shares are as the DFT code divides it among the atoms, and another division would give other shares.", "zero_of_the_shifts": "The blank only adds HfO₂ to HfO₂, which should shift nothing, yet its vacuum step lies 0.26 ± 0.05 V from that of the stack with no layer, for an unknown cause. So the zero of these shifts is unsure by about that much, and those from the blank were mostly more negative than the measured ones.", "threshold_shift_of_all_cells_V": {"mean": -0.343, "standard_error": 0.073, "cells": 127, "mean_from_the_stack_with_no_layer": -0.077}, "r2SCAN": {"vacuum_step_hafnia_less_silica_eV": -1.995, "slab_gap_eV": 2.831, "highest_filled_state_shares": {"O": 0.95, "Si": 0.02, "Hf": 0.0, "V": 0.01, "La": 0.02}, "lowest_empty_state_shares": {"O": 0.28, "Si": 0.01, "Hf": 0.01, "V": 0.7, "La": 0.01}, "threshold_shift_V": 0.377, "largest_force_left_eV_per_angstrom": 0.247, "dopants": {"La": {"effective_coordination_number": 4.32, "oxygen_bond_angstrom": 2.377, "share_of_its_oxygens_on_Si": 0.2, "share_of_its_oxygens_on_Hf": 0.2}, "V": {"effective_coordination_number": 3.74, "oxygen_bond_angstrom": 1.709, "share_of_its_oxygens_on_Si": 0.27, "share_of_its_oxygens_on_Hf": 0.32}}, "Si_O_Si_bridges": 44, "oxygens_on_one_Si": 8, "O_O_bonds": 0}, "structure_from_the_learned_potentials": {"cell_angstrom": [10.5, 10.5, 30.0], "elements": "O O O O O O Si Si O Si Si O Si Si O O O Si O O O O O Si O Si O O O O O O Si O O Si Si Si O Si O O O O Si O O O Si O O Si Si Si O Si O O O Si O Si O O O Si O O O Si O O O Hf O Hf O O Hf O O O O O Hf Hf O O O O O O Hf O Hf O O O O Hf O O O O O O Hf Hf Hf Hf O O Hf O O O Hf Hf O O O Hf O O O Hf Hf Hf O Hf O O O Hf Hf O O Hf O O O O O Hf O O V V O O La O V O La O V O O O O O O O O O O O V V", "tags": "01001011010111000000111110000110010111011001010100001110001000111111111121122112221212221211211211112221111212112222212221212222212112111211211111111111111111111111111111", "positions_angstrom": [[6.141, 8.973, 7.39], [0.08, 3.508, 12.307], [9.391, 1.949, 9.149], [10.166, 5.298, 6.344], [10.184, 10.381, 13.324], [6.963, 2.756, 8.502], [8.352, 3.211, 9.291], [3.102, 1.996, 14.306], [1.742, 6.793, 5.572], [4.857, 8.716, 10.405], [8.683, 5.002, 6.95], [8.818, 0.348, 11.168], [8.942, 3.476, 12.351], [1.29, 10.397, 13.35], [5.403, 3.307, 6.544], [3.148, 7.397, 7.748], [1.824, 9.548, 8.073], [3.17, 6.574, 6.344], [3.683, 3.306, 8.522], [4.172, 9.455, 9.139], [6.477, 8.627, 10.485], [8.616, 2.068, 13.116], [8.911, 7.544, 10.54], [3.556, 3.303, 10.158], [4.411, 7.119, 10.385], [0.199, 6.823, 6.094], [8.494, 9.266, 6.666], [4.538, 7.1, 5.615], [6.724, 8.22, 5.094], [3.769, 1.751, 10.599], [3.215, 4.669, 17.117], [7.877, 6.436, 6.728], [0.592, 8.653, 8.66], [2.156, 3.839, 10.777], [10.077, 9.801, 9.143], [9.036, 0.415, 9.592], [10.419, 7.151, 10.98], [7.237, 8.687, 13.882], [7.638, 0.006, 8.904], [7.401, 7.438, 11.096], [5.753, 8.602, 14.461], [3.407, 5.007, 6.595], [8.854, 4.558, 8.523], [0.984, 7.832, 9.976], [5.357, 8.448, 6.033], [8.357, 4.672, 13.23], [4.016, 9.436, 6.375], [4.027, 1.396, 13.124], [8.147, 7.855, 5.884], [7.968, 3.675, 6.264], [6.979, 1.038, 6.556], [7.304, 10.127, 7.377], [3.569, 0.621, 11.752], [5.263, 5.74, 10.029], [7.579, 10.177, 13.37], [4.506, 4.257, 7.511], [0.11, 7.644, 7.496], [5.345, 5.358, 8.424], [7.422, 7.572, 12.709], [3.329, 9.028, 7.823], [9.567, 7.525, 5.116], [6.842, 2.643, 6.892], [8.233, 3.464, 10.876], [1.774, 5.62, 12.85], [4.43, 9.75, 11.591], [8.811, 0.51, 12.759], [4.649, 4.397, 10.714], [1.63, 1.34, 14.088], [6.751, 6.034, 10.599], [1.105, 4.624, 11.732], [1.848, 9.002, 14.029], [2.015, 0.13, 11.894], [10.326, 3.547, 24.904], [3.294, 9.316, 19.561], [3.308, 0.301, 21.156], [10.324, 10.238, 23.378], [5.075, 9.119, 23.091], [1.66, 8.073, 19.21], [4.994, 6.658, 20.707], [5.074, 6.397, 22.892], [5.075, 3.868, 23.082], [6.823, 3.548, 24.901], [3.307, 5.289, 21.064], [8.574, 9.123, 23.086], [5.274, 1.283, 20.809], [6.825, 4.986, 23.372], [10.327, 6.354, 24.844], [10.322, 1.104, 24.855], [7.086, 2.424, 20.597], [1.574, 9.118, 23.087], [10.341, 5.252, 21.282], [1.433, 5.324, 19.186], [1.574, 7.645, 24.476], [4.735, 3.023, 20.025], [3.276, 4.192, 19.134], [8.576, 3.872, 23.09], [6.758, 7.738, 20.879], [8.303, 8.303, 15.077], [6.725, 5.242, 21.216], [6.816, 9.099, 19.379], [5.082, 1.146, 22.894], [8.575, 6.4, 22.889], [3.322, 8.794, 24.906], [6.893, 10.464, 21.268], [3.335, 7.886, 21.083], [6.93, 8.59, 17.355], [6.613, 4.028, 19.468], [1.575, 2.398, 24.48], [8.527, 6.523, 20.733], [5.074, 7.647, 24.478], [6.73, 3.023, 17.706], [9.627, 2.36, 18.641], [10.327, 4.984, 23.372], [3.325, 6.351, 24.848], [1.579, 6.395, 22.89], [10.323, 8.795, 24.903], [3.325, 10.232, 23.378], [10.304, 9.052, 19.333], [6.824, 6.354, 24.847], [6.825, 8.796, 24.904], [8.576, 1.152, 22.895], [1.396, 1.27, 20.828], [1.577, 3.865, 23.086], [5.292, 5.48, 15.614], [3.326, 3.545, 24.903], [3.326, 4.984, 23.373], [8.574, 7.65, 24.474], [5.076, 2.4, 24.477], [3.327, 1.103, 24.847], [8.634, 1.158, 20.759], [1.571, 1.145, 22.897], [4.868, 8.02, 19.036], [2.984, 6.57, 15.089], [6.825, 10.238, 23.379], [10.445, 3.99, 19.727], [1.45, 0.085, 19.228], [8.554, 4.888, 19.413], [8.575, 2.4, 24.481], [3.189, 9.803, 17.482], [1.82, 3.005, 19.987], [6.829, 1.105, 24.855], [8.534, 10.341, 19.252], [10.321, 10.401, 21.211], [1.598, 6.688, 20.739], [8.532, 6.332, 16.836], [3.21, 2.095, 18.162], [2.612, 0.938, 17.18], [3.665, 5.062, 15.52], [3.254, 3.607, 14.495], [9.972, 8.773, 17.309], [7.656, 4.726, 15.279], [3.483, 1.304, 15.737], [1.332, 7.166, 13.798], [0.303, 6.765, 14.912], [4.726, 8.329, 16.314], [5.781, 0.42, 16.617], [6.753, 1.712, 16.478], [0.214, 7.652, 12.485], [5.092, 5.354, 19.096], [8.551, 7.797, 19.152], [6.5, 2.569, 15.088], [5.175, 10.469, 19.363], [8.474, 1.049, 16.452], [0.137, 5.566, 10.829], [10.294, 7.703, 20.897], [0.912, 1.25, 16.775], [10.16, 2.485, 21.095], [9.689, 3.438, 16.182], [8.526, 7.988, 16.792], [9.812, 2.006, 16.954]]}, "structure_after_r2SCAN": {"cell_angstrom": [10.5, 10.5, 30.0], "elements": "O O O O O O Si Si O Si Si O Si Si O O O Si O O O O O Si O Si O O O O O O Si O O Si Si Si O Si O O O O Si O O O Si O O Si Si Si O Si O O O Si O Si O O O Si O O O Si O O O Hf O Hf O O Hf O O O O O Hf Hf O O O O O O Hf O Hf O O O O Hf O O O O O O Hf Hf Hf Hf O O Hf O O O Hf Hf O O O Hf O O O Hf Hf Hf O Hf O O O Hf Hf O O Hf O O O O O Hf O O V V O O La O V O La O V O O O O O O O O O O O V V", "tags": "01001011010111000000111110000110010111011001010100001110001000111111111121122112221212221211211211112221111212112222212221212222212112111211211111111111111111111111111111", "positions_angstrom": [[6.141, 8.973, 7.39], [0.015, 3.421, 12.284], [9.391, 1.949, 9.149], [10.166, 5.298, 6.344], [10.221, 10.245, 13.227], [6.963, 2.756, 8.502], [8.348, 3.207, 9.286], [3.143, 1.69, 14.416], [1.742, 6.793, 5.572], [4.902, 8.674, 10.363], [8.683, 5.002, 6.95], [8.765, 0.254, 11.157], [8.886, 3.351, 12.349], [1.326, 10.218, 13.299], [5.403, 3.307, 6.544], [3.148, 7.397, 7.748], [1.824, 9.548, 8.073], [3.17, 6.574, 6.344], [3.683, 3.306, 8.522], [4.172, 9.455, 9.139], [6.52, 8.535, 10.397], [8.563, 1.922, 13.088], [8.92, 7.404, 10.501], [3.571, 3.232, 10.162], [4.415, 7.092, 10.375], [0.199, 6.823, 6.094], [8.494, 9.266, 6.666], [4.538, 7.1, 5.615], [6.724, 8.22, 5.094], [3.854, 1.698, 10.642], [3.028, 4.265, 17.336], [7.877, 6.436, 6.728], [0.592, 8.653, 8.66], [2.15, 3.669, 10.81], [10.077, 9.801, 9.143], [9.032, 0.408, 9.593], [10.431, 7.034, 10.929], [7.187, 8.514, 13.909], [7.638, 0.006, 8.904], [7.41, 7.348, 11.063], [5.679, 8.413, 14.435], [3.407, 5.007, 6.595], [8.854, 4.558, 8.523], [0.973, 7.814, 9.976], [5.357, 8.448, 6.033], [8.253, 4.493, 13.27], [4.016, 9.436, 6.375], [4.079, 1.224, 13.188], [8.147, 7.855, 5.884], [7.968, 3.675, 6.264], [6.979, 1.038, 6.556], [7.304, 10.127, 7.377], [3.645, 0.532, 11.765], [5.246, 5.702, 10.031], [7.638, 10.005, 13.468], [4.506, 4.257, 7.511], [0.11, 7.644, 7.496], [5.345, 5.358, 8.424], [7.42, 7.495, 12.67], [3.329, 9.028, 7.823], [9.567, 7.525, 5.116], [6.842, 2.643, 6.892], [8.19, 3.416, 10.873], [1.756, 5.449, 12.872], [4.539, 9.688, 11.581], [8.804, 0.36, 12.751], [4.611, 4.373, 10.719], [1.664, 1.115, 14.103], [6.732, 5.945, 10.617], [1.093, 4.488, 11.716], [1.847, 8.802, 13.975], [2.1, -0.003, 11.877], [9.945, 2.859, 25.152], [2.94, 8.664, 19.721], [2.933, -0.394, 21.36], [9.943, 9.55, 23.626], [4.694, 8.431, 23.339], [1.299, 7.425, 19.436], [4.636, 5.997, 20.954], [4.693, 5.709, 23.14], [4.694, 3.18, 23.33], [6.441, 2.86, 25.149], [2.96, 4.627, 21.326], [8.193, 8.435, 23.334], [4.879, 0.592, 21.029], [6.443, 4.298, 23.62], [9.946, 5.666, 25.092], [9.941, 0.416, 25.103], [6.7, 1.706, 20.875], [1.192, 8.43, 23.335], [10.0, 4.565, 21.523], [1.144, 4.698, 19.406], [1.192, 6.957, 24.724], [4.38, 2.319, 20.199], [2.95, 3.55, 19.338], [8.194, 3.185, 23.338], [6.399, 7.042, 21.12], [8.151, 8.032, 15.162], [6.378, 4.547, 21.489], [6.452, 8.384, 19.585], [4.701, 0.459, 23.142], [8.193, 5.712, 23.137], [2.94, 8.106, 25.154], [6.468, 9.713, 21.512], [2.983, 7.243, 21.287], [6.685, 7.954, 17.507], [6.272, 3.339, 19.762], [1.193, 1.711, 24.728], [8.186, 5.839, 20.978], [4.693, 6.959, 24.726], [6.567, 2.336, 18.027], [9.84, 2.28, 18.191], [9.945, 4.296, 23.62], [2.944, 5.663, 25.096], [1.198, 5.707, 23.138], [9.942, 8.107, 25.151], [2.943, 9.544, 23.626], [9.95, 8.394, 19.594], [6.442, 5.666, 25.095], [6.444, 8.108, 25.152], [8.194, 0.464, 23.143], [1.013, 0.602, 21.028], [1.195, 3.178, 23.334], [5.203, 5.07, 15.886], [2.944, 2.857, 25.151], [2.944, 4.296, 23.621], [8.192, 6.962, 24.722], [4.695, 1.712, 24.725], [2.946, 0.415, 25.095], [8.192, 0.376, 21.057], [1.189, 0.457, 23.145], [4.554, 7.382, 19.273], [2.93, 6.236, 15.3], [6.444, 9.55, 23.627], [10.149, 3.377, 19.876], [1.053, -0.573, 19.466], [8.205, 4.22, 19.667], [8.194, 1.712, 24.729], [2.936, 9.31, 17.633], [1.521, 2.374, 20.328], [6.448, 0.417, 25.103], [8.16, 9.714, 19.463], [9.932, 9.703, 21.485], [1.263, 6.034, 20.982], [8.325, 5.836, 16.756], [2.773, 1.647, 18.219], [2.476, 0.43, 17.152], [3.56, 4.713, 15.782], [3.239, 3.282, 14.717], [9.643, 8.194, 17.548], [7.499, 4.167, 15.268], [3.48, 0.834, 15.79], [1.28, 6.985, 13.783], [0.274, 6.623, 14.926], [4.582, 8.027, 16.25], [5.666, -0.157, 16.851], [6.651, 1.142, 16.731], [0.171, 7.454, 12.475], [4.767, 4.677, 19.38], [8.201, 7.145, 19.441], [6.35, 2.044, 15.37], [4.834, 9.838, 19.547], [8.379, 0.551, 16.624], [0.225, 5.465, 10.754], [9.958, 7.026, 21.15], [0.838, 0.56, 16.596], [9.69, 1.716, 20.942], [9.614, 2.76, 15.62], [8.27, 7.496, 16.824], [9.811, 1.531, 16.676]]}, "run_times": ["melt and quench of 2 cells with the learned potential PET-MAD, 64 runs (170 atoms): 3,049 to 9,246 s each on 4 vCPUs (AMD EPYC).", "r²SCAN relaxation, 128 runs (170 atoms): 120 to 1,245 s each on 16 vCPUs (AMD EPYC, Intel Xeon).", "HSE06 single point, 4 runs (170 atoms): 857 to 1,393 s each on 16 vCPUs (AMD EPYC, Intel Xeon)."]}